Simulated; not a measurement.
{"formula": "Sc3GaO", "space_group": "C2/m", "property": "electric field gradients and quadrupole couplings", "method": {"name": "r²SCAN", "program": "dft", "known_error": "In our tests on 74 crystals, 83 quadrupole couplings of various elements lay typically 10% from the measured ones, and within 25% four times in five, though small ones can be far off."}, "notes": ["The gradients are for atoms at rest. Vzz is the tensor's principal value of largest size. A coupling is the size of eQVzz/h, for the isotope's tabulated quadrupole moment Q (Stone, IAEA, INDC(NDS)-0833, 2021). A site's number counts its element's sites in the structure's order."], "caution": "Some of these results are doubtful; see the notes after them.", "structure": {"cell": {"a": 11.411, "b": 4.535, "c": 7.345, "beta": 109.18}, "sites": [["Sc", "2a", 0, 0, 0], ["Sc", "2c", 0, 0, 0.5], ["Sc", "4i", 0.2754, 0, 0.3813], ["Sc", "4i", 0.3088, 0, 0.9223], ["Ga", "4i", 0.4835, 0, 0.7261], ["O", "4i", 0.1937, 0, 0.0862]], "relaxed_in": "r²SCAN", "starting_structure": "a calculated one from the Alexandria database"}, "values": {"sites": {"Sc1": {"Vzz_1e21_V_per_m2": -6.29, "asymmetry": 0.38, "isotope": "45Sc", "quadrupole_coupling_size_MHz": 33.5, "highest_NQR_line_MHz": 7.07}, "Sc2": {"Vzz_1e21_V_per_m2": -1.53, "asymmetry": 0.9, "isotope": "45Sc", "quadrupole_coupling_size_MHz": 8.13, "highest_NQR_line_MHz": 1.59}, "Sc3": {"Vzz_1e21_V_per_m2": -5.07, "asymmetry": 0.31, "isotope": "45Sc", "quadrupole_coupling_size_MHz": 27.0, "highest_NQR_line_MHz": 5.72}, "Sc4": {"Vzz_1e21_V_per_m2": -4.0, "asymmetry": 0.14, "isotope": "45Sc", "quadrupole_coupling_size_MHz": 21.3, "highest_NQR_line_MHz": 4.55}, "Ga": {"Vzz_1e21_V_per_m2": 2.2, "asymmetry": 0.21, "Vzz_axis": "towards a neighbouring Sc", "isotope": "69Ga", "quadrupole_coupling_size_MHz": 9.1, "highest_NQR_line_MHz": 4.58}, "O": {"Vzz_1e21_V_per_m2": 3.26, "asymmetry": 0.27, "isotope": "17O", "quadrupole_coupling_size_MHz": 2.02, "highest_NQR_line_MHz": 0.598}}}, "ground_state": {"method": "r²SCAN", "program": "dft", "energy_above_hull_meV_per_atom": 85, "magnetic_order": "none"}, "notes_on_the_results": {"notes": ["At Ga, a coarser mesh of k-points changes the gradient by 8%.", "By Löwdin's projections, Ga's p orbital along the axis of Vzz holds 0.91 electrons, and the two across it 1.00 each on average. These counts move charge from anions to cations, so they compare only between sites with like neighbours, and to about 0.03 electron. In our tests an imbalance of under 0.2 electron followed the gradient poorly.", "At Sc1, Sc2, Sc3, Sc4 and O, a coarser mesh of k-points may change the gradient by up to a quarter, or by 0.04 × 10²¹ V/m² where it is small.", "Where the asymmetry is near 1, Vzz's sign and axis say little.", "The remaining notes are on the crystal's structure and ground state.", "The crystal lies 85 meV per atom above another structure of this formula, one from OQMD in space group Pm-3m."]}, "run_times": {"this_property": ["r²SCAN single point with electric field gradients, 2 runs (10 atoms): 19 s (2,304 k-points) and 29 s (1,323 k-points) on 16 vCPUs.", "r²SCAN single point (10 atoms, 525 k-points): 15 s on 16 vCPUs (Intel Xeon).", "Together these used 17 vCPU-minutes."]}}